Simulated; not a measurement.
{"formula": "Hg2MoO4", "space_group": "P2_1/c", "property": "one free layer's structure and bands, and the energy to peel it off the crystal", "method": {"name": "r²SCAN+rVV10, with HSE06 for the gap that is marked so", "program": "dft", "known_error": "In our tests its exfoliation energies lay within the wide scatter of measurements for three crystals and 35% under the one measurement for a fourth, the gaps of 11 monolayers were on average a fifth narrower than tunnelling spectra give on a substrate (which itself narrows them), and the ionisation energies of three dichalcogenides were within 0.15 eV of the usual values on a substrate, so that with the narrow gaps their affinities came out 0.4 to 0.6 eV too large, while wide-gap BN's ionisation energy was 1.5 eV too small. Those tests were all without HSE06."}, "notes": ["Energies are for each Å² that the layer has in the crystal.", "The layer's other figures leave out spin–orbit coupling.", "The layer was relaxed with about 14 Å of vacuum between its images, keeping its symmetry, and wasn't tested for distortions or unstable vibrations. Its cell is converged to about 0.3% by its stress, with any steps made between relaxations in fixed cells.", "The space group and the ground state are the bulk crystal's, as are the sizes of the errors in the later notes, though their warnings about the method hold for the layer too.", "The remaining notes are on the crystal's structure and ground state.", "The gap in r²SCAN+rVV10 is typically 20 to 30% too narrow, by our tests."], "caution": "Some of these results are doubtful; see the notes after them.", "values": {"exfoliation_energy_meV_per_Å2": 36.8, "exfoliation_energy_meV_per_atom": 191, "exfoliation_energy_without_relaxing_the_layer_meV_per_Å2": 46.2, "layer_band_gap_eV": 3.19, "layer_gap_is_direct": true, "layer_valence_top_at": "Γ", "layer_conduction_bottom_at": "Γ", "layer_band_gap_hse06_eV": 3.9, "layer_band_gap_with_spin_orbit_eV": 3.2, "layer_ionisation_energy_eV": 7.36, "layer_electron_affinity_eV": 4.17, "layer_magnetic_order": "none", "layer_thickness_between_outermost_nuclei_Å": 2.95, "layer_strain_when_freed_percent": {"least": -5.2, "greatest": -2.8}, "layer_spacing_in_the_crystal_Å": 3.34, "shortest_contact_between_layers_Å": 2.62}, "structure": {"free_layer": {"layer_group_in_its_standard_setting": "p2_1/b11", "cell": {"a": 8.47, "b": 15.829, "gamma": 90.0}, "columns": ["element", "x", "y", "height_Å"], "atoms": [["Hg", 0.2172, 0.4333, -0.668], ["Hg", 0.2828, 0.9333, -0.668], ["Hg", 0.1452, 0.0732, -0.245], ["Hg", 0.3548, 0.5732, -0.245], ["Hg", 0.6452, 0.4268, 0.245], ["Hg", 0.8548, 0.9268, 0.245], ["Hg", 0.7172, 0.0667, 0.668], ["Hg", 0.7828, 0.5667, 0.668], ["Mo", 0.5537, 0.7735, -0.114], ["Mo", 0.9463, 0.2735, -0.114], ["Mo", 0.0537, 0.7265, 0.114], ["Mo", 0.4463, 0.2265, 0.114], ["O", 0.0404, 0.6889, -1.476], ["O", 0.4596, 0.1889, -1.476], ["O", 0.0985, 0.3222, -1.131], ["O", 0.4015, 0.8222, -1.131], ["O", 0.7378, 0.8071, -0.729], ["O", 0.7622, 0.307, -0.729], ["O", 0.5525, 0.6581, -0.195], ["O", 0.9475, 0.1581, -0.195], ["O", 0.0525, 0.8419, 0.195], ["O", 0.4475, 0.3419, 0.195], ["O", 0.2378, 0.6929, 0.729], ["O", 0.2622, 0.193, 0.729], ["O", 0.5985, 0.1778, 1.131], ["O", 0.9015, 0.6778, 1.131], ["O", 0.5404, 0.8111, 1.476], ["O", 0.9597, 0.3111, 1.476]], "relaxed_in": "r²SCAN+rVV10"}, "bulk_crystal": {"cell": {"a": 5.149, "b": 8.934, "c": 10.768, "beta": 101.25}, "sites": [["Hg", "4e", 0.0595, 0.2091, 0.4193], ["Hg", "4e", 0.157, 0.6201, 0.4404], ["Mo", "4e", 0.4712, 0.5472, 0.7825], ["O", "4e", 0.1971, 0.0804, 0.2753], ["O", "4e", 0.2841, 0.0105, 0.5848], ["O", "4e", 0.3547, 0.7299, 0.7938], ["O", "4e", 0.3963, 0.0435, 0.8597]], "relaxed_in": "r²SCAN+rVV10", "starting_structure": "a calculated one from the Materials Project"}}, "ground_state": {"method": "r²SCAN+rVV10", "program": "dft", "energy_above_hull_meV_per_atom": 20, "magnetic_order": "none"}, "notes_on_the_results": {"notes": ["The layer changes its shape when it's freed, with atoms moving by up to 0.6 Å.", "Where the edges lie is less sure than the gap, since other valleys may come close.", "In HSE06, by the DFT code, at the same positions and without spin–orbit coupling, the layer's gap is 3.90 eV, direct or nearly so. The crystal's gap in HSE06 is 2.73 eV.", "In the DFT code's r²SCAN+rVV10, the layer's gap is 3.20 eV with spin–orbit coupling and 3.19 eV without.", "The shortest contact between the crystal's layers is Hg–O, which may be partly a chemical bond, unlike those in the van der Waals crystals of our tests.", "The remaining notes are on the crystal's structure and ground state.", "The crystal lies 20 meV per atom above another structure of this formula, one from the Materials Project in space group C2/c."]}, "run_times": {"this_property": ["r²SCAN+rVV10 single point, 5 runs (28 atoms): from 17 s (48 k-points) to 81 s (6 k-points, cell with vacuum) on 4 vCPUs, summing to 4.0 min.", "r²SCAN+rVV10 single point (28 atoms, 6 k-points, cell with vacuum): 20 s on 16 vCPUs (Intel Xeon).", "r²SCAN+rVV10 relaxation in a fixed cell, 3 runs (28 atoms, 6 k-points, cell with vacuum): from 5 s (8 steps) to 6 s (12 steps) on one H100 GPU, summing to 16 s.", "r²SCAN+rVV10 relaxation in a fixed cell, 6 runs (28 atoms, 6 k-points, cell with vacuum): from 85 s (10 steps) to 2.7 min (7 steps) on 4 vCPUs, summing to 11 min.", "r²SCAN+rVV10 relaxation in a fixed cell (28 atoms, 6 k-points, cell with vacuum, 10 steps): 58 s on 16 vCPUs (Intel Xeon).", "r²SCAN+rVV10 single point with band energies, 4 runs (28 atoms, cell with vacuum): from 38 s (4 k-points, bands at 10 k-points) to 56 s (6 k-points, bands at 22 k-points) on 16 vCPUs (Intel Xeon), summing to 3.2 min.", "HSE06 single point with band energies, 2 runs (28 atoms, bands at 1 k-point): 25 s (2 k-points, cell with vacuum) and 37 s (24 k-points) on 32 vCPUs.", "HSE06 single point (28 atoms, 24 k-points): 15 s on 32 vCPUs (AMD EPYC).", "r²SCAN+rVV10+SOC single point with band energies (28 atoms, 4 k-points, bands at 11 k-points, cell with vacuum): 65 s on 16 vCPUs (AMD EPYC).", "Together these used 3.2 vCPU-hours and 16 s of an H100."]}}